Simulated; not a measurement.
{"formula": "YbAgGe", "space_group": "P-62m", "property": "relaxed structure and ground state", "method": {"name": "PBEsol", "program": "dft", "in_general": "The crystal is relaxed with density functional theory in a plane-wave PAW code, using PBEsol, a GGA functional, with spin. DFT starts from a learned potential's guess (PET-MAD or PET-OMat) where that lies near the starting structure, and from the starting structure too where the guess goes far. A few collinear magnetic orders are tried wherever a moment survives, and the relaxation keeps the starting symmetry unless such an order lowers it. All this is at 0 K, for perfectly ordered crystals, without zero-point energy, spin–orbit coupling, a Hubbard U or long-range dispersion forces.", "caveats": ["PBEsol puts Yb's filled 4f levels too high, which narrows the gap of a compound of divalent Yb or closes it, and its volume can be 10% too small."]}, "notes": ["PBEsol puts Yb's filled 4f levels too high, which narrows the gap of a compound of divalent Yb or closes it, and its volume can be 10% too small."], "values": {"volume_Å3_per_atom": 19.9, "density_g_per_cm3": 9.84, "formation_energy_eV_per_atom": -0.559, "band_gap_eV": 0.0, "magnetic_order": "none"}, "structure": {"cell": {"a": 7.011, "c": 4.207}, "sites": [["Yb", "3f", 0.4218, 0, 0], ["Ag", "3g", 0.7543, 0, 0.5], ["Ge", "1a", 0, 0, 0], ["Ge", "2d", "1/3", "2/3", 0.5]], "relaxed_in": "PBEsol", "starting_structure": "a measured one from the Crystallography Open Database", "before_relaxation": {"space_group": "P-62m", "cell": {"a": 7.052, "c": 4.139}, "sites": [["Yb", "3f", 0.4184, 0, 0], ["Ag", "3g", 0.7499, 0, 0.5], ["Ge", "1a", 0, 0, 0], ["Ge", "2d", "1/3", "2/3", 0.5]]}}, "measured": ["Measured at an unlisted temperature: a = 7.052 Å and c = 4.139 Å (Zeitschrift für Kristallographie 212, 58, 1997; COD 8103393). The relaxed volume is 0.5% larger. In the measured cell, the relaxed fractional coordinates put every atom within 0.04 Å of its measured place."], "notes_on_the_results": {"notes": ["Relaxed YbAgGe: space group P-62m, 9 atoms in the primitive cell, 19.90 Å³ per atom, 9.84 g/cm³", "Neighbours: Yb has 5 Ge (1 at 2.96 and 4 at 2.97 Å), 6 Ag (2 at 3.14 and 4 at 3.32 Å) and 4 Yb at 3.63 Å. Ag has 4 Ge (2 at 2.70 and 2 at 2.72 Å), 2 Ag at 2.98 Å and 6 Yb (2 at 3.14 and 4 at 3.32 Å). Ge1 has 6 Ag at 2.72 Å and 3 Yb at 2.96 Å. Ge2 has 3 Ag at 2.70 Å and 6 Yb at 2.97 Å.", "Formation energy: −0.559 eV per atom, from fcc Yb (space group Fm-3m), fcc Ag (space group Fm-3m) and Ge (space group Fd-3m).", "Magnetism: no moments. No lower state came from starting with parallel or opposed spins.", "Band gap (PBEsol): none, so it is a metal. The density of states at the Fermi level, averaged over about 0.1 eV, is 1.17 per eV per atom."]}, "run_times": {"this_calculation": ["PBEsol single point, 11 runs: from 7 s (9 atoms, 324 k-points, light settings) to 1.8 min (9 atoms, 225 k-points, spin-polarised, light settings) on 4 vCPUs, summing to 7.0 min.", "PBEsol single point, 3 runs (18 atoms, spin-polarised, light settings): from 51 s to 98 s (both of those: 180 k-points) on 16 vCPUs, summing to 3.5 min.", "PBEsol relaxation (9 atoms, 225 k-points, 7 steps): 90 s on 4 vCPUs (AMD EPYC).", "PBEsol single point with band energies (9 atoms, 360 k-points, bands at 134 k-points): 41 s on 4 vCPUs (AMD EPYC).", "Together these used 93 vCPU-minutes."]}}